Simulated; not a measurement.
{"formula": "YRu2Al10", "space_group": "Cmcm", "property": "relaxed structure and formation energy", "method": {"name": "r²SCAN", "program": "dft", "known_error": "On alloys and other crystals with few anions or none in our tests, it missed measured formation enthalpies by 0.05 eV per atom and volumes by 1.5% on average. Its competing phases and elements may have used any of our builds. Put on one zero, their energies agreed within 0.13 meV per atom in nine of ten, but about one magnetic run in fifty ended in another state."}, "notes": ["A learned potential took the relaxation's first steps, and DFT finished it. No distortion of lower symmetry was looked for, except any that an order of spins or orbitals brings, so the crystal may be unstable against one.", "The hull is built from a list of measured and predicted phases of these elements, in the same method. Most of those were relaxed by a learned potential and then loosely by DFT, which in a few left the potential's cell as it was.", "In our tests the cohesive energies of 22 transition metals missed by 0.4 eV per atom on average, and a compound carries its elements' errors in proportion.", "The states at the Fermi level are averaged over about 0.1 eV.", "A label such as Al1 counts that element's sites, in the structure's order.", "The formation energy is relative to hcp Y (ferromagnetic in r²SCAN, unlike the real metal; the moments lower that metal by about 40 meV per Y atom), hcp Ru and fcc Al.", "Our list of phases has no other structure of this formula, so none was compared.", "The relaxed crystal is itself among the listed phases, one from the Materials Project."], "values": {"formation_energy_eV_per_atom": -0.561, "energy_above_hull_meV_per_atom": 0, "cohesive_energy_eV_per_atom": 4.61, "band_gap_eV": 0.0, "states_at_fermi_level_per_eV_per_atom": 0.25, "unenhanced_sommerfeld_coefficient_mJ_per_K2_per_mol_of_atoms": 0.6, "density_g_per_cm3": 4.45, "volume_Å3_per_atom": 16.08, "magnetic_order": "none", "dimensions_of_bonding": 3, "is_polar": false, "nearest_neighbours_Å": {"Ru–Al": 2.56, "Al–Al": 2.62, "Y–Al": 3.13}, "neighbours": {"Y": "16 Al at 3.13 to 3.65 Å and 4 Ru at 3.44 Å", "Ru": "10 Al at 2.56 to 2.73 Å and 2 Y at 3.44 Å [icosahedron]", "Al1": "2 Ru at 2.56 Å, 8 Al at 2.69 to 2.86 Å and 2 Y at 3.32 Å [distorted icosahedron]", "Al2": "2 Ru at 2.61 Å, 8 Al at 2.62 to 2.89 Å and 2 Y at 3.20 and 3.21 Å [distorted icosahedron]", "Al3": "8 Al at 2.62 to 3.04 Å, 2 Ru at 2.64 Å and 1 Y at 3.13 Å", "Al4": "9 Al at 2.64 to 3.04 Å, 2 Ru at 2.73 Å and 1 Y at 3.16 Å", "Al5": "2 Ru at 2.56 Å, 8 Al at 2.64 to 2.84 Å and 2 Y at 3.16 and 3.65 Å"}, "lowest_mixture_of_other_formulas": [{"formula": "Ru4Al13", "space_group": "C2/m", "share_of_atoms": 0.594, "formation_energy_eV_per_atom": -0.57}, {"formula": "YAl3", "space_group": "P6_3/mmc", "share_of_atoms": 0.308, "formation_energy_eV_per_atom": -0.468, "structure_is_from": "the Materials Project"}, {"formula": "RuAl6", "space_group": "Cmcm", "share_of_atoms": 0.098, "formation_energy_eV_per_atom": -0.346, "structure_is_from": "the Materials Project"}], "energy_above_that_mixture_meV_per_atom": -45}, "structure": {"cell": {"a": 9.028, "b": 10.202, "c": 9.081}, "sites": [["Y", "4c", 0, 0.1269, 0.25], ["Ru", "8d", 0.25, 0.25, 0], ["Al", "8e", 0.2263, 0, 0], ["Al", "8f", 0, 0.158, 0.6002], ["Al", "8f", 0, 0.3769, 0.0499], ["Al", "8g", 0.1498, 0.6305, 0.25], ["Al", "8g", 0.2252, 0.3646, 0.25]], "relaxed_in": "r²SCAN", "before_relaxation": {"source": "a calculated one from the Materials Project", "space_group": "Cmcm", "cell": {"a": 9.021, "b": 10.2, "c": 9.075}, "sites": [["Y", "4c", 0, 0.127, 0.25], ["Ru", "8d", 0.25, 0.25, 0], ["Al", "8e", 0.2268, 0, 0], ["Al", "8f", 0, 0.1581, 0.6005], ["Al", "8f", 0, 0.3767, 0.0498], ["Al", "8g", 0.1499, 0.6308, 0.25], ["Al", "8g", 0.2247, 0.3647, 0.25]]}}, "notes_on_the_results": {"notes": ["No lower state came from starting with parallel or opposed spins."]}, "run_times": {"relaxation_and_ground_state": ["The learned potential PET-MAD, first guess at the structure, which DFT may not use (26 atoms): 21 s on 4 vCPUs (AMD EPYC).", "r²SCAN single point (26 atoms, 32 k-points, spin-polarised): 21 s on 4 vCPUs (AMD EPYC).", "r²SCAN single point, 9 runs: from 8 s (26 atoms, 96 k-points, light settings) to 25 s (52 atoms, 48 k-points, spin-polarised, light settings) on 16 vCPUs (AMD EPYC), summing to 2.2 min.", "r²SCAN relaxation (26 atoms, 108 k-points, 5 steps): 14 s on 16 vCPUs (AMD EPYC).", "r²SCAN single point with band energies (26 atoms, 108 k-points, bands at 109 k-points): 20 s on 16 vCPUs (AMD EPYC).", "Together these used 47 vCPU-minutes."]}}